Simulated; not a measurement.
{"formula": "Ru2TiSn", "space_group": "Fm-3m", "property": "cell", "units": {"volume": "Å³ per atom", "a": "Å"}, "notes": ["A calculated cell leaves out zero-point and thermal expansion, unless its method names them.", "The starting structure is a calculated one from the Materials Cloud three-dimensional crystals database, as copied in the data set Massive Atomic Diversity, with 4 atoms in the primitive cell.", "A method without structure_from relaxed the crystal itself. Its time sums all of its runs on this crystal, with any search of magnetic orders. A method with structure_from starts from that ground state, whose runs its time leaves out, and so does one with relaxed_again_from, which then relaxes the crystal by its own method. Runs on elements and free atoms, which many crystals share, are mostly left out too. Machines differ, so like runs' times can differ severalfold. K-points are counted before symmetry."], "calculated": {"learned potentials": [{"method": "MACE-MPA-0 (a learned potential that was trained on PBE), at its own relaxed structure and not DFT's", "program": "UPET 0.3.1; MACE 0.3.16; ASE 3.30", "calculation": "a look by learned potentials", "values": {"volume": 15.27}, "vCPU_hours": 0.23, "longest_run": "The learned potentials MACE-MPA-0, PET-MAD, PET-OMat and PET-OMATPES, relaxation in each (2 atoms): 41 s on 4 vCPUs (AMD EPYC)", "time_is_shared_with": ["PET-MAD", "PET-OMATPES", "PET-OMat"]}, {"method": "PET-MAD (a learned potential that was trained on r²SCAN), at its own relaxed structure and not DFT's", "program": "UPET 0.3.1; MACE 0.3.16; ASE 3.30", "calculation": "a look by learned potentials", "values": {"volume": 15.27}, "vCPU_hours": 0.23, "longest_run": "The learned potentials MACE-MPA-0, PET-MAD, PET-OMat and PET-OMATPES, relaxation in each (2 atoms): 41 s on 4 vCPUs (AMD EPYC)", "time_is_shared_with": ["PET-OMATPES", "PET-OMat", "MACE-MPA-0"]}, {"method": "PET-OMat (a learned potential that was trained on PBE), at its own relaxed structure and not DFT's", "program": "UPET 0.3.1; MACE 0.3.16; ASE 3.30", "calculation": "a look by learned potentials", "values": {"volume": 15.58}, "vCPU_hours": 0.23, "longest_run": "The learned potentials MACE-MPA-0, PET-MAD, PET-OMat and PET-OMATPES, relaxation in each (2 atoms): 41 s on 4 vCPUs (AMD EPYC)", "time_is_shared_with": ["PET-MAD", "PET-OMATPES", "MACE-MPA-0"]}, {"method": "PET-OMATPES (a learned potential that was trained on r²SCAN), at its own relaxed structure and not DFT's", "program": "UPET 0.3.1; MACE 0.3.16; ASE 3.30", "calculation": "a look by learned potentials", "values": {"volume": 15.31}, "vCPU_hours": 0.23, "longest_run": "The learned potentials MACE-MPA-0, PET-MAD, PET-OMat and PET-OMATPES, relaxation in each (2 atoms): 41 s on 4 vCPUs (AMD EPYC)", "time_is_shared_with": ["PET-MAD", "PET-OMat", "MACE-MPA-0"]}], "the local density approximation": [{"method": "LDA", "program": "our DFT code", "values": {"volume": 14.72, "a": 6.175}, "vCPU_hours": 0.058, "longest_run": "Our DFT code, LDA relaxation (4 atoms, 15×15×15 k-mesh, 4 steps): 11 s on 4 vCPUs (Intel Xeon)"}], "GGAs": [{"method": "AM05", "program": "VASP 6.6.1", "values": {"volume": 14.98, "a": 6.212}}, {"method": "BLYP", "program": "our DFT code", "values": {"volume": 16.27, "a": 6.385}, "vCPU_hours": 0.06, "longest_run": "Our DFT code, BLYP relaxation (4 atoms, 9×9×9 k-mesh, 5 steps): 10 s on 4 vCPUs (AMD EPYC)"}, {"method": "PBE", "program": "VASP 6.6.1", "values": {"volume": 15.58, "a": 6.294}}, {"method": "PBE", "program": "our DFT code", "values": {"volume": 15.59, "a": 6.294}, "vCPU_hours": 0.056, "longest_run": "Our DFT code, PBE single point with band energies (4 atoms, 9×9×9 k-mesh, bands at 376 k-points): 9 s on 4 vCPUs (Intel Xeon)"}, {"method": "PBEsol", "program": "our DFT code", "values": {"volume": 15.05, "a": 6.221}, "vCPU_hours": 0.057, "longest_run": "Our DFT code, PBEsol relaxation (4 atoms, 15×15×15 k-mesh, 3 steps): 8 s on 4 vCPUs (Intel Xeon)"}, {"method": "PBEsol", "program": "VASP 6.6.1", "values": {"volume": 15.05, "a": 6.221}}, {"method": "revPBE", "program": "our DFT code", "values": {"volume": 15.79, "a": 6.322}, "vCPU_hours": 0.067, "longest_run": "Our DFT code, revPBE relaxation (4 atoms, 15×15×15 k-mesh, 4 steps): 15 s on 4 vCPUs (Intel Xeon)"}, {"method": "RPBE", "program": "our DFT code", "values": {"volume": 15.87, "a": 6.333}, "vCPU_hours": 0.06, "longest_run": "Our DFT code, RPBE relaxation (4 atoms, 15×15×15 k-mesh, 2 steps): 9 s on 4 vCPUs (Intel Xeon)"}], "GGAs with dispersion forces": [{"method": "BEEF-vdW", "program": "VASP 6.6.1", "values": {"volume": 15.7, "a": 6.309}}, {"method": "optB86b-vdW", "program": "VASP 6.6.1", "values": {"volume": 15.29, "a": 6.254}}, {"method": "optB88-vdW", "program": "VASP 6.6.1", "values": {"volume": 15.54, "a": 6.289}}, {"method": "PBE+D3", "program": "our DFT code", "values": {"volume": 15.11, "a": 6.229}, "vCPU_hours": 0.068, "longest_run": "Our DFT code, PBE+D3 relaxation (4 atoms, 15×15×15 k-mesh, 4 steps): 10 s on 4 vCPUs (Intel Xeon)"}, {"method": "rev-vdW-DF2", "program": "VASP 6.6.1", "values": {"volume": 15.32, "a": 6.259}}, {"method": "revPBE+D3", "program": "our DFT code", "values": {"volume": 14.88, "a": 6.198}, "vCPU_hours": 0.062, "longest_run": "Our DFT code, revPBE+D3 relaxation (4 atoms, 15×15×15 k-mesh, 2 steps): 9 s on 4 vCPUs (Intel Xeon)"}, {"method": "rVV10", "program": "VASP 6.6.1", "values": {"volume": 15.9, "a": 6.336}}, {"method": "vdW-DF-cx", "program": "VASP 6.6.1", "values": {"volume": 15.11, "a": 6.23}}, {"method": "vdW-DF2", "program": "VASP 6.6.1", "values": {"volume": 16.68, "a": 6.438}}, {"method": "vdW-DF3-opt2", "program": "VASP 6.6.1", "values": {"volume": 15.28, "a": 6.253}}], "meta-GGAs": [{"method": "LAK", "program": "VASP 6.6.1", "values": {"volume": 15.87, "a": 6.332}}, {"method": "MS2", "program": "VASP 6.6.1", "values": {"volume": 15.06, "a": 6.222}}, {"method": "OFR2", "program": "VASP 6.6.1", "values": {"volume": 15.12, "a": 6.231}}, {"method": "r²SCAN", "program": "our DFT code", "values": {"volume": 15.27, "a": 6.252}, "vCPU_hours": 0.044, "longest_run": "Our DFT code, r²SCAN single point with band energies (4 atoms, 7×7×7 k-mesh, bands at 2 k-points): 6 s on 4 vCPUs (Intel Xeon Platinum 8375C)"}, {"method": "r²SCAN", "program": "VASP 6.6.1", "values": {"volume": 15.28, "a": 6.253}}, {"method": "r²SCAN", "program": "ABINIT 10.8.3", "values": {"volume": 15.34, "a": 6.26}}, {"method": "r²SCAN+D3", "program": "our DFT code", "values": {"volume": 15.07, "a": 6.224}, "vCPU_hours": 0.063, "longest_run": "Our DFT code, r²SCAN+D3 relaxation (4 atoms, 7×7×7 k-mesh, 5 steps): 7 s on 4 vCPUs (Intel Xeon)"}, {"method": "r²SCAN+D4", "program": "our DFT code", "values": {"volume": 15.18, "a": 6.239}, "vCPU_hours": 0.049, "longest_run": "Our DFT code, r²SCAN+D4 relaxation (4 atoms, 7×7×7 k-mesh, 5 steps): 6 s on 4 vCPUs (Intel Xeon)"}, {"method": "r²SCAN+rVV10", "program": "our DFT code", "values": {"volume": 15.14, "a": 6.234}, "vCPU_hours": 0.058, "longest_run": "Our DFT code, r²SCAN+rVV10 single point (4 atoms, 5×5×5 k-mesh, spin-polarised): 6 s on 4 vCPUs (Intel Xeon)"}, {"method": "SCAN", "program": "VASP 6.6.1", "values": {"volume": 15.13, "a": 6.232}}], "hybrid functionals": [{"method": "B3LYP", "program": "our DFT code", "values": {"volume": 15.64, "a": 6.302}, "vCPU_hours": 0.36, "longest_run": "Our DFT code, B3LYP single point (4 atoms, 5×5×5 k-mesh, spin-polarised): 22 s on 16 vCPUs (AMD EPYC)"}, {"method": "HSE06", "program": "our DFT code", "values": {"volume": 15.06, "a": 6.223}, "vCPU_hours": 0.36, "longest_run": "Our DFT code, HSE06 single point (4 atoms, 5×5×5 k-mesh, spin-polarised): 21 s on 16 vCPUs (AMD EPYC)"}, {"method": "HSE06", "program": "VASP 6.6.1", "values": {"volume": 15.07, "a": 6.224}}, {"method": "HSE06+D3", "program": "our DFT code", "values": {"volume": 14.49, "a": 6.144}, "vCPU_hours": 0.31, "longest_run": "Our DFT code, HSE06+D3 relaxation (4 atoms, 5×5×5 k-mesh, 5 steps): 18 s on 16 vCPUs (AMD EPYC)"}, {"method": "HSEsol", "program": "our DFT code", "values": {"volume": 14.74, "a": 6.179}, "vCPU_hours": 0.5, "longest_run": "Our DFT code, HSEsol single point (4 atoms, 5×5×5 k-mesh, spin-polarised): 30 s on 16 vCPUs (AMD EPYC)"}, {"method": "PBE0", "program": "our DFT code", "values": {"volume": 15.06, "a": 6.223}, "vCPU_hours": 0.28, "longest_run": "Our DFT code, PBE0 single point (4 atoms, 5×5×5 k-mesh, spin-polarised): 17 s on 16 vCPUs (AMD EPYC)"}, {"method": "r²SCAN0", "program": "our DFT code", "values": {"volume": 14.92, "a": 6.203}, "vCPU_hours": 0.28, "longest_run": "Our DFT code, r²SCAN0 single point (4 atoms, 5×5×5 k-mesh, spin-polarised): 20 s on 16 vCPUs (AMD EPYC)"}, {"method": "r²SCANh", "program": "our DFT code", "values": {"volume": 15.12, "a": 6.231}, "vCPU_hours": 0.34, "longest_run": "Our DFT code, r²SCANh single point (4 atoms, 5×5×5 k-mesh, spin-polarised): 25 s on 16 vCPUs (Intel Xeon)"}]}, "without_a_value": [{"methods": ["revTPSS in VASP"], "why": "Our set-up doesn't run it."}, {"methods": ["r²SCAN-L in VASP"], "why": "Our set-up doesn't run it."}]}